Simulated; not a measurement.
{"formula": "Mn3Pt4Zn", "space_group": "Pmmm", "property": "plasma frequency and Fermi velocity", "method": {"name": "r²SCAN", "program": "The DFT code and BoltzTraP2 26.3.1", "known_error": "In our tests on 28 metals, its plasma frequencies missed the measured ones by 13% in the median and were mostly too high, most of all in the magnets Fe and FeSn, at 1.7 and 2.6 times the measured."}, "notes": ["BoltzTraP2 interpolated the bands from 294 irreducible k-points. The sums over the Fermi surface are at 300 K, without spin–orbit coupling. The plasma frequency is Drude's, unscreened. All electrons are taken to have one mean free path λ, which isn't calculated. Correlations that make electrons heavier are left out.", "These are the figures of the magnetic order that is given, and can change much with that order.", "The remaining notes are on the crystal's structure and ground state.", "r²SCAN can give a metal moments that are too large, or that the real one lacks, and can choose the wrong order.", "r²SCAN's large moments on Mn made several metals' volumes over 5% too large in our tests."], "structure": {"cell": {"a": 3.614, "b": 4.029, "c": 8.029}, "sites": [["Mn", "1a", 0, 0, 0], ["Mn", "2r", 0, 0.5, 0.2493], ["Pt", "1f", 0.5, 0.5, 0], ["Pt", "1h", 0.5, 0.5, 0.5], ["Pt", "2s", 0.5, 0, 0.2495], ["Zn", "1c", 0, 0, 0.5]], "relaxed_in": "r²SCAN", "starting_structure": "a calculated one from the Alexandria database"}, "values": {"plasma_frequency_eV": 3.49, "rms_fermi_velocity_1e5_m_per_s": 6.45, "resistivity_times_mean_free_path_1e-16_ohm_m2": 27.5, "lowest_plasma_frequency_eV": 3.06, "highest_plasma_frequency_eV": 3.9, "resistivity_times_mean_free_path_along_best_axis_1e-16_ohm_m2": 21.8, "resistivity_times_mean_free_path_along_worst_axis_1e-16_ohm_m2": 36.2, "spin_polarisation_of_current_percent": -2}, "ground_state": {"method": "r²SCAN", "program": "dft", "energy_above_hull_meV_per_atom": 12, "magnetic_order": "ferrimagnetic"}, "notes_on_the_results": {"notes": ["The plasma frequency is 3.90 eV along a, 3.45 along b and 3.06 along c, with a root mean square of 3.49.", "The resistivity times λ is 21.8 × 10⁻¹⁶ Ω m² along a, 28.1 along b and 36.2 along c, with a harmonic mean of 27.5.", "The mean plasma frequency is 2.44 eV for the majority spin and 2.49 eV for the minority spin, which add in squares. In these sums the two spins have 0.07 and 0.10 states per eV and atom, with root-mean-square velocities of 7.12 and 5.96 × 10⁵ m/s. With one relaxation time, the current's spin polarisation is 2%, in favour of the minority spin."]}, "run_times": {"this_property": ["r²SCAN single point with band energies, 3 runs (8 atoms, 720 k-points, spin-polarised): from 9 s (bands at 115 k-points) to 28 s (bands at 320 k-points) on 16 vCPUs, summing to 57 s.", "BoltzTraP2, band interpolation and Boltzmann transport, 2 runs (8 atoms, 10 bands): 10 s (294 irreducible k-points) and 11 s (115 irreducible k-points) on 4 vCPUs (Intel Xeon).", "Together these used 17 vCPU-minutes."]}}